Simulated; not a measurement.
{"material": "amorphous Ge₀.₉La₀.₁O₁.₄₂N₀.₃₅ on Si₃Ge", "family": "amorphous insulators on silicon, germanium and other cubic channels", "design": {"channel": "Si3Ge", "host": "Ge", "guest": "La", "share": 0.1, "nitrogen": 0.2}, "what": "one periodic stack of amorphous Ge₀.₉La₀.₁O₁.₄₂N₀.₃₅ and Si₃Ge(001), with two interfaces", "formula": "La5Ge66N19O79Si64", "method": "A stack is periodic, with two abrupt interfaces on Si₃Ge(001), and has no native oxide, interlayer, hydrogen or fixed charge. The insulator has just enough extra anions to take the electrons of the faces' cut bonds. The channel is an unstrained, ordered cell of eight atoms, and not a random alloy. The insulator was melted and quenched between the faces by the learned potential PET-MAD, with every mass set to 25 u, under restraints that keep the channel whole, its back bonds free of anions, the anions apart and the film unpolarised. Then r²SCAN relaxed it for up to about eight steps at one k-point, with the channel's inner planes held, and lined up the two sides by the potentials at their atoms. The insulator's edges are medians over 6 cells of the glass alone, which PET-MAD quenched and r²SCAN relaxed. They are from PBE0 with 1/ε∞ of exact exchange, in one snapshot of PET-MAD's zero-point and 300 K vibrations. The channel's edges are HSE06's at r²SCAN's lattice, with the valence edge raised as spin–orbit coupling raises r²SCAN's. The code is our DFT code, but for the channel's lattice and spin–orbit shift and the glass's ε∞, which are VASP's.", "check_against_measurements": {"summary": "This method failed its check, against internal photoemission from one group on 12 channels and photoemission from seven groups on silicon. Between channels, a change in the insulator's conduction edge over the channel's valence edge was 0.68 eV off (root mean square), where 0.5 was allowed and predicting no change gives 0.70. A change of insulator was 0.69 eV off for electrons, against 0.64, and 0.87 for holes, against 0.92. Without silica, both were about twice as far off as predicting no change. Against internal photoemission, the conduction edges of insulators other than silica lay 0.5 eV too low on silicon, on average, and 0.5 eV too high on germanium. Barriers for holes were 0.7 eV too high on average, and Al₂O₃'s and HfO₂'s on silicon 0.9 to 2.3 eV too high. Nine of the alloy channels weren't compared, SiGe among them. The channel's gap, which the barrier for electrons subtracts, is unchecked, as are the density, the permittivity and the bonds.", "properties": {}}, "caveats": ["The potential feels no long-range field, and it sets where the ions near the interface end up, and so the interface's dipole. Melting eight pairs again in r²SCAN moved their mean barriers by up to 0.7 eV, and the standard errors leave that out.", "A stack has a gap if r²SCAN gives it over 0.3 eV at its one k-point. The others are averaged in, and the mean is unsound if they are the majority.", "By our own rule, a cell is partly crystallised if its cations' strongest Bragg peak is over half a perfect crystal's. Glassy ones have 0.15 to 0.4 of it, and some lie between.", "The hybrid's gaps of these glasses can miss those of real films by about 2 eV either way. Silica's is 9.9 eV against a measured 8.9 (Afanas'ev and Stesmans, 2000)."], "this_stack": {"electron_barrier_ev": null, "hole_barrier_ev": null, "r2scan_gap_at_one_k_point_ev": 0.05}, "mean_of_all_stacks": {"electron_barrier_ev": null, "hole_barrier_ev": null, "percent_with_a_gap": 10.0}, "partly_crystallised": false, "strongest_bragg_peak_of_the_cations": 0.176, "mean_atom_of_the_channel_faces": {"bonds_to_insulator_anions": 2.062, "bonds_to_insulator_cations": 0.0, "bonds_along_the_face": 0.0, "share_with_under_four_bonds": 0.0}, "largest_force_left_ev_angstrom": 0.736, "quench_ps": 14.7, "structure_from_learned_potential": {"lattice_angstrom": [[10.99, 0.0, 0.0], [0.0, 10.99, 0.0], [0.0, 0.0, 32.405]], "sites_fractional": [["Si", 0.0303, 0.015, 0.4198], ["Si", 0.2328, 0.2208, 0.424], ["Si", 0.9686, 0.4893, 0.4241], ["Si", 0.2685, 0.7772, 0.4216], ["Si", 0.4882, 0.97, 0.4247], ["Si", 0.7667, 0.2751, 0.4299], ["Si", 0.5391, 0.5303, 0.4337], ["Si", 0.7404, 0.7479, 0.4322], ["Ge", 0.1223, 0.3749, 0.3856], ["Si", 0.3853, 0.1252, 0.3841], ["Ge", 0.1319, 0.8776, 0.3764], ["Si", 0.3838, 0.6237, 0.3877], ["Ge", 0.6242, 0.3804, 0.3863], ["Si", 0.8762, 0.1302, 0.3862], ["Ge", 0.6302, 0.8693, 0.3823], ["Si", 0.8743, 0.6391, 0.3842], ["Si", 0.9983, 0.2509, 0.3405], ["Ge", 0.2608, 0.0077, 0.3374], ["Si", 0.9996, 0.7509, 0.339], ["Ge", 0.2542, 0.5012, 0.3425], ["Si", 0.5029, 0.2535, 0.3414], ["Ge", 0.754, 0.004, 0.3411], ["Si", 0.4996, 0.7463, 0.3403], ["Ge", 0.7518, 0.5055, 0.3407], ["Si", 0.1236, 0.1264, 0.2968], ["Si", 0.3764, 0.3736, 0.2968], ["Si", 0.1236, 0.6264, 0.2968], ["Si", 0.3764, 0.8736, 0.2968], ["Si", 0.6236, 0.1264, 0.2968], ["Si", 0.8764, 0.3736, 0.2968], ["Si", 0.6236, 0.6264, 0.2968], ["Si", 0.8764, 0.8736, 0.2968], ["Si", 0.9986, 0.0014, 0.2553], ["Si", 0.2514, 0.2486, 0.2553], ["Si", 0.9986, 0.5014, 0.2553], ["Si", 0.2514, 0.7486, 0.2553], ["Si", 0.4986, 0.0014, 0.2553], ["Si", 0.7514, 0.2486, 0.2553], ["Si", 0.4986, 0.5014, 0.2553], ["Si", 0.7514, 0.7486, 0.2553], ["Ge", 0.1236, 0.3736, 0.2129], ["Si", 0.3764, 0.1264, 0.2129], ["Ge", 0.1236, 0.8736, 0.2129], ["Si", 0.3764, 0.6264, 0.2129], ["Ge", 0.6236, 0.3736, 0.2129], ["Si", 0.8764, 0.1264, 0.2129], ["Ge", 0.6236, 0.8736, 0.2129], ["Si", 0.8764, 0.6264, 0.2129], ["Si", 0.9986, 0.2486, 0.1696], ["Ge", 0.2514, 0.0014, 0.1696], ["Si", 0.9986, 0.7486, 0.1696], ["Ge", 0.2514, 0.5014, 0.1696], ["Si", 0.4986, 0.2486, 0.1696], ["Ge", 0.7514, 0.0014, 0.1696], ["Si", 0.4986, 0.7486, 0.1696], ["Ge", 0.7514, 0.5014, 0.1696], ["Si", 0.1236, 0.1264, 0.1272], ["Si", 0.3764, 0.3736, 0.1272], ["Si", 0.1236, 0.6264, 0.1272], ["Si", 0.3764, 0.8736, 0.1272], ["Si", 0.6236, 0.1264, 0.1272], ["Si", 0.8764, 0.3736, 0.1272], ["Si", 0.6236, 0.6264, 0.1272], ["Si", 0.8764, 0.8736, 0.1272], ["Si", 0.9989, 0.0013, 0.0846], ["Si", 0.2547, 0.2459, 0.0847], ["Si", 0.9987, 0.4996, 0.0862], ["Si", 0.2502, 0.7506, 0.0831], ["Si", 0.4962, 0.998, 0.087], ["Si", 0.7503, 0.2543, 0.0865], ["Si", 0.4974, 0.4976, 0.085], ["Si", 0.7513, 0.7493, 0.0853], ["Ge", 0.1136, 0.3625, 0.0454], ["Si", 0.3775, 0.1149, 0.0424], ["Ge", 0.1138, 0.8696, 0.0388], ["Si", 0.3719, 0.6172, 0.0418], ["Ge", 0.6129, 0.3603, 0.0422], ["Si", 0.8843, 0.1427, 0.0456], ["Ge", 0.6157, 0.8706, 0.0452], ["Si", 0.8757, 0.6226, 0.0435], ["Si", 0.0146, 0.2202, 0.988], ["Ge", 0.2315, 0.0134, 0.9948], ["Si", 0.0109, 0.7161, 0.9965], ["Ge", 0.2244, 0.4983, 0.9988], ["Si", 0.5214, 0.2057, 0.9971], ["Ge", 0.73, 0.0299, 0.0095], ["Si", 0.5232, 0.7149, 0.0024], ["Ge", 0.7341, 0.5033, 0.0018], ["O", 0.3217, 0.6495, 0.832], ["O", 0.9318, 0.2823, 0.7028], ["N", 0.2132, 0.5507, 0.6221], ["O", 0.4649, 0.7664, 0.9599], ["O", 0.1331, 0.1137, 0.4366], ["O", 0.0292, 0.4451, 0.7823], ["O", 0.1333, 0.3273, 0.6591], ["O", 0.0096, 0.3445, 0.9581], ["O", 0.3816, 0.6591, 0.7281], ["O", 0.847, 0.5347, 0.5334], ["O", 0.7696, 0.4449, 0.9513], ["Ge", 0.0048, 0.551, 0.7416], ["Ge", 0.5832, 0.0943, 0.6804], ["O", 0.4628, 0.6086, 0.5973], ["O", 0.5989, 0.948, 0.5515], ["Ge", 0.7148, 0.8481, 0.6657], ["O", 0.0168, 0.9013, 0.6313], ["Ge", 0.0849, 0.4766, 0.6458], ["O", 0.661, 0.8169, 0.8336], ["La", 0.549, 0.3557, 0.5338], ["N", 0.6384, 0.1259, 0.976], ["O", 0.1965, 0.7241, 0.9131], ["O", 0.0295, 0.9687, 0.8032], ["N", 0.6849, 0.8394, 0.9135], ["O", 0.8614, 0.7064, 0.5993], ["Ge", 0.0351, 0.9512, 0.8591], ["O", 0.8942, 0.0752, 0.4923], ["Ge", 0.5807, 0.3768, 0.7023], ["Ge", 0.6045, 0.5843, 0.6266], ["O", 0.1834, 0.1836, 0.5343], ["O", 0.8198, 0.8689, 0.7689], ["O", 0.6398, 0.6392, 0.4414], ["Ge", 0.8696, 0.572, 0.8378], ["Ge", 0.8996, 0.4013, 0.9208], ["O", 0.6646, 0.7265, 0.7492], ["O", 0.5499, 0.98, 0.4706], ["O", 0.9495, 0.117, 0.9587], ["O", 0.7242, 0.1684, 0.5614], ["O", 0.2617, 0.435, 0.952], ["O", 0.1537, 0.2497, 0.7491], ["Ge", 0.8314, 0.7219, 0.7396], ["Ge", 0.4079, 0.5262, 0.7553], ["N", 0.2594, 0.9947, 0.9411], ["N", 0.8566, 0.7885, 0.6885], ["O", 0.2538, 0.4963, 0.767], ["O", 0.548, 0.5007, 0.6705], ["O", 0.425, 0.8357, 0.6025], ["O", 0.3733, 0.8788, 0.4303], ["O", 0.9593, 0.0153, 0.7206], ["O", 0.0146, 0.776, 0.8582], ["Ge", 0.9784, 0.4607, 0.5128], ["O", 0.8009, 0.017, 0.8236], ["Ge", 0.3092, 0.0897, 0.5431], ["Ge", 0.4067, 0.9847, 0.6206], ["O", 0.0056, 0.7045, 0.7603], ["N", 0.9536, 0.7456, 0.9475], ["N", 0.5458, 0.0732, 0.6257], ["Ge", 0.8339, 0.8561, 0.9384], ["O", 0.9388, 0.4742, 0.6244], ["O", 0.2904, 0.0597, 0.5965], ["Ge", 0.197, 0.8132, 0.5151], ["O", 0.4091, 0.1819, 0.8781], ["La", 0.1928, 0.7728, 0.7995], ["Ge", 0.2243, 0.3185, 0.5092], ["Ge", 0.4454, 0.5616, 0.848], ["O", 0.3067, 0.424, 0.5414], ["O", 0.4197, 0.8497, 0.8851], ["La", 0.608, 0.259, 0.9058], ["Ge", 0.898, 0.0146, 0.7738], ["Ge", 0.2718, 0.8709, 0.906], ["N", 0.802, 0.1562, 0.77], ["O", 0.1608, 0.1, 0.6836], ["O", 0.1989, 0.9172, 0.8578], ["O", 0.3483, 0.9243, 0.6681], ["O", 0.306, 0.2718, 0.4646], ["Ge", 0.7224, 0.9339, 0.8675], ["Ge", 0.4316, 0.731, 0.5611], ["La", 0.3302, 0.6904, 0.6618], ["Ge", 0.8274, 0.1947, 0.5184], ["N", 0.5748, 0.003, 0.7822], ["O", 0.4366, 0.1823, 0.5362], ["Ge", 0.0882, 0.2365, 0.7], ["La", 0.258, 0.2486, 0.9218], ["O", 0.1575, 0.1708, 0.9887], ["Ge", 0.8933, 0.8606, 0.5977], ["Ge", 0.6754, 0.0336, 0.5883], ["O", 0.6305, 0.623, 0.9874], ["Ge", 0.4067, 0.2663, 0.8329], ["O", 0.0713, 0.5306, 0.551], ["O", 0.9895, 0.9072, 0.4511], ["O", 0.5385, 0.6233, 0.8869], ["N", 0.5205, 0.5293, 0.7971], ["Ge", 0.9869, 0.8924, 0.6853], ["O", 0.6449, 0.9557, 0.6996], ["Ge", 0.5348, 0.7677, 0.9104], ["Ge", 0.8436, 0.5487, 0.5871], ["O", 0.6379, 0.0738, 0.8667], ["Ge", 0.7921, 0.2511, 0.7261], ["O", 0.4524, 0.2676, 0.9583], ["O", 0.8536, 0.9337, 0.5519], ["O", 0.8279, 0.9144, 0.9876], ["O", 0.0909, 0.5488, 0.6963], ["Ge", 0.2378, 0.9765, 0.7036], ["N", 0.8375, 0.268, 0.8941], ["N", 0.2751, 0.6991, 0.5482], ["N", 0.8809, 0.9632, 0.8946], ["O", 0.4461, 0.384, 0.7305], ["N", 0.7664, 0.8266, 0.4796], ["O", 0.1385, 0.8478, 0.702], ["O", 0.2946, 0.9439, 0.5197], ["O", 0.753, 0.4516, 0.8354], ["Ge", 0.4333, 0.0599, 0.7614], ["Ge", 0.1741, 0.3681, 0.7847], ["Ge", 0.9187, 0.1316, 0.9054], ["O", 0.1109, 0.6123, 0.986], ["O", 0.7207, 0.2504, 0.4789], ["O", 0.8727, 0.3779, 0.4344], ["O", 0.3075, 0.9551, 0.7528], ["N", 0.958, 0.5343, 0.8886], ["N", 0.7685, 0.9439, 0.624], ["O", 0.0574, 0.1077, 0.8776], ["N", 0.5833, 0.2655, 0.8175], ["O", 0.5134, 0.4643, 0.477], ["Ge", 0.2199, 0.5491, 0.5664], ["O", 0.4494, 0.116, 0.71], ["Ge", 0.0411, 0.6825, 0.9038], ["O", 0.3641, 0.1699, 0.7904], ["Ge", 0.621, 0.8733, 0.5042], ["O", 0.92, 0.3123, 0.5328], ["Ge", 0.912, 0.9107, 0.4999], ["O", 0.4379, 0.4083, 0.8661], ["O", 0.6962, 0.387, 0.7454], ["Ge", 0.6558, 0.8564, 0.7814], ["O", 0.9776, 0.5598, 0.4677], ["O", 0.2086, 0.7462, 0.466], ["O", 0.612, 0.7297, 0.6525], ["O", 0.5277, 0.7456, 0.5185], ["Ge", 0.6398, 0.4126, 0.7999], ["O", 0.0994, 0.3798, 0.4857], ["N", 0.6907, 0.4933, 0.5945], ["O", 0.0449, 0.8412, 0.5274], ["N", 0.6666, 0.2385, 0.6869], ["O", 0.8462, 0.5606, 0.7338], ["Ge", 0.6721, 0.1218, 0.8102], ["O", 0.2417, 0.3246, 0.8308]]}, "structure_after_r2scan": {"lattice_angstrom": [[10.99, 0.0, 0.0], [0.0, 10.99, 0.0], [0.0, 0.0, 32.405]], "sites_fractional": [["Si", 0.0297, 0.013, 0.4192], ["Si", 0.2318, 0.2173, 0.4261], ["Si", 0.9692, 0.4808, 0.423], ["Si", 0.2699, 0.7731, 0.4196], ["Si", 0.4846, 0.9664, 0.4237], ["Si", 0.7647, 0.2712, 0.4231], ["Si", 0.5334, 0.5292, 0.4273], ["Si", 0.7379, 0.7401, 0.4304], ["Ge", 0.125, 0.3702, 0.3862], ["Si", 0.3854, 0.1266, 0.3853], ["Ge", 0.1317, 0.8758, 0.376], ["Si", 0.383, 0.6247, 0.3845], ["Ge", 0.6221, 0.3801, 0.3821], ["Si", 0.8781, 0.1263, 0.3843], ["Ge", 0.6289, 0.867, 0.3818], ["Si", 0.8784, 0.6362, 0.3845], ["Si", 0.9996, 0.2499, 0.3401], ["Ge", 0.261, 0.0083, 0.3378], ["Si", 0.9993, 0.75, 0.3384], ["Ge", 0.2521, 0.4995, 0.3415], ["Si", 0.5004, 0.2511, 0.34], ["Ge", 0.7531, 0.0023, 0.3402], ["Si", 0.4993, 0.7471, 0.339], ["Ge", 0.7545, 0.5071, 0.3396], ["Si", 0.1236, 0.1264, 0.2968], ["Si", 0.3764, 0.3736, 0.2968], ["Si", 0.1236, 0.6264, 0.2968], ["Si", 0.3764, 0.8736, 0.2968], ["Si", 0.6236, 0.1264, 0.2968], ["Si", 0.8764, 0.3736, 0.2968], ["Si", 0.6236, 0.6264, 0.2968], ["Si", 0.8764, 0.8736, 0.2968], ["Si", 0.9986, 0.0014, 0.2553], ["Si", 0.2514, 0.2486, 0.2553], ["Si", 0.9986, 0.5014, 0.2553], ["Si", 0.2514, 0.7486, 0.2553], ["Si", 0.4986, 0.0014, 0.2553], ["Si", 0.7514, 0.2486, 0.2553], ["Si", 0.4986, 0.5014, 0.2553], ["Si", 0.7514, 0.7486, 0.2553], ["Ge", 0.1236, 0.3736, 0.2129], ["Si", 0.3764, 0.1264, 0.2129], ["Ge", 0.1236, 0.8736, 0.2129], ["Si", 0.3764, 0.6264, 0.2129], ["Ge", 0.6236, 0.3736, 0.2129], ["Si", 0.8764, 0.1264, 0.2129], ["Ge", 0.6236, 0.8736, 0.2129], ["Si", 0.8764, 0.6264, 0.2129], ["Si", 0.9986, 0.2486, 0.1696], ["Ge", 0.2514, 0.0014, 0.1696], ["Si", 0.9986, 0.7486, 0.1696], ["Ge", 0.2514, 0.5014, 0.1696], ["Si", 0.4986, 0.2486, 0.1696], ["Ge", 0.7514, 0.0014, 0.1696], ["Si", 0.4986, 0.7486, 0.1696], ["Ge", 0.7514, 0.5014, 0.1696], ["Si", 0.1236, 0.1264, 0.1272], ["Si", 0.3764, 0.3736, 0.1272], ["Si", 0.1236, 0.6264, 0.1272], ["Si", 0.3764, 0.8736, 0.1272], ["Si", 0.6236, 0.1264, 0.1272], ["Si", 0.8764, 0.3736, 0.1272], ["Si", 0.6236, 0.6264, 0.1272], ["Si", 0.8764, 0.8736, 0.1272], ["Si", 0.9983, 0.0021, 0.0843], ["Si", 0.2545, 0.245, 0.0852], ["Si", 0.9942, 0.5024, 0.0863], ["Si", 0.2472, 0.7523, 0.0827], ["Si", 0.4939, 0.0, 0.087], ["Si", 0.7477, 0.2576, 0.0861], ["Si", 0.4948, 0.4995, 0.0847], ["Si", 0.749, 0.752, 0.0854], ["Ge", 0.1214, 0.3722, 0.0472], ["Si", 0.3749, 0.1167, 0.042], ["Ge", 0.1109, 0.8709, 0.0373], ["Si", 0.3692, 0.6198, 0.0411], ["Ge", 0.6097, 0.3642, 0.0411], ["Si", 0.8827, 0.1445, 0.0458], ["Ge", 0.6142, 0.8744, 0.0451], ["Si", 0.8725, 0.6258, 0.0431], ["Si", 0.0048, 0.2133, 0.9877], ["Ge", 0.2297, 0.0156, 0.9952], ["Si", 0.0061, 0.7177, 0.9964], ["Ge", 0.222, 0.504, 0.9971], ["Si", 0.5158, 0.2102, 0.9973], ["Ge", 0.7252, 0.0353, 0.0089], ["Si", 0.521, 0.7192, 0.0023], ["Ge", 0.7315, 0.5091, 0.002], ["O", 0.3197, 0.6573, 0.8265], ["O", 0.9241, 0.2815, 0.6982], ["N", 0.2339, 0.5356, 0.6219], ["O", 0.4612, 0.7683, 0.9594], ["O", 0.1344, 0.1074, 0.4368], ["O", 0.0256, 0.4538, 0.7811], ["O", 0.1443, 0.327, 0.667], ["O", 0.0023, 0.3415, 0.9599], ["O", 0.3738, 0.6619, 0.7287], ["O", 0.9187, 0.5683, 0.5402], ["O", 0.7669, 0.4523, 0.9509], ["Ge", 0.0048, 0.5597, 0.7402], ["Ge", 0.5725, 0.1001, 0.6758], ["O", 0.48, 0.6069, 0.5914], ["O", 0.6036, 0.9191, 0.5515], ["Ge", 0.7131, 0.8593, 0.6641], ["O", 0.0133, 0.9413, 0.6331], ["Ge", 0.1068, 0.474, 0.6501], ["O", 0.6587, 0.8265, 0.8304], ["La", 0.5061, 0.2955, 0.5096], ["N", 0.6329, 0.131, 0.9754], ["O", 0.1929, 0.7275, 0.9129], ["O", 0.024, 0.9746, 0.8032], ["N", 0.6792, 0.8416, 0.9109], ["O", 0.9132, 0.7243, 0.6066], ["Ge", 0.0303, 0.9535, 0.859], ["O", 0.8871, 0.0722, 0.4895], ["Ge", 0.5814, 0.3887, 0.6976], ["Ge", 0.6222, 0.5963, 0.6216], ["O", 0.1613, 0.1629, 0.5358], ["O", 0.8169, 0.8839, 0.7669], ["O", 0.6382, 0.6309, 0.4397], ["Ge", 0.8743, 0.5718, 0.8371], ["Ge", 0.8962, 0.4034, 0.9219], ["O", 0.666, 0.7373, 0.7468], ["O", 0.5496, 0.9813, 0.4694], ["O", 0.9445, 0.1115, 0.9572], ["O", 0.6998, 0.1568, 0.5529], ["O", 0.2524, 0.4366, 0.9501], ["O", 0.1241, 0.2387, 0.7537], ["Ge", 0.8332, 0.7336, 0.7381], ["Ge", 0.4035, 0.527, 0.7544], ["N", 0.2521, 0.0, 0.9405], ["N", 0.8555, 0.8084, 0.6883], ["O", 0.2547, 0.4804, 0.7657], ["O", 0.5504, 0.5097, 0.6638], ["O", 0.4096, 0.8241, 0.5976], ["O", 0.369, 0.8774, 0.4322], ["O", 0.9602, 0.0363, 0.7214], ["O", 0.008, 0.781, 0.859], ["Ge", 0.9768, 0.4432, 0.5119], ["O", 0.797, 0.0307, 0.823], ["Ge", 0.2795, 0.0586, 0.5421], ["Ge", 0.3968, 0.972, 0.6176], ["O", 0.0011, 0.7129, 0.76], ["N", 0.9481, 0.7494, 0.9472], ["N", 0.5343, 0.0647, 0.6217], ["Ge", 0.8272, 0.8579, 0.9372], ["O", 0.967, 0.4792, 0.6261], ["O", 0.2698, 0.0368, 0.5962], ["Ge", 0.1828, 0.7808, 0.5118], ["O", 0.4019, 0.1883, 0.8764], ["La", 0.1918, 0.7868, 0.7963], ["Ge", 0.194, 0.3059, 0.5145], ["Ge", 0.4412, 0.5699, 0.8447], ["O", 0.3189, 0.392, 0.5398], ["O", 0.414, 0.8535, 0.8845], ["La", 0.6007, 0.2571, 0.9066], ["Ge", 0.8948, 0.0289, 0.7743], ["Ge", 0.2664, 0.8753, 0.9058], ["N", 0.7946, 0.1662, 0.7681], ["O", 0.1664, 0.1018, 0.6837], ["O", 0.1945, 0.9199, 0.8569], ["O", 0.3465, 0.9126, 0.6665], ["O", 0.2932, 0.2641, 0.4706], ["Ge", 0.7172, 0.9393, 0.8659], ["Ge", 0.4237, 0.7196, 0.5557], ["La", 0.362, 0.6747, 0.6595], ["Ge", 0.8095, 0.19, 0.5124], ["N", 0.571, 0.014, 0.7797], ["O", 0.4169, 0.1283, 0.5327], ["Ge", 0.0787, 0.2273, 0.7021], ["La", 0.2493, 0.2487, 0.9218], ["O", 0.1488, 0.171, 0.9898], ["Ge", 0.9018, 0.8789, 0.5985], ["Ge", 0.6645, 0.0279, 0.5846], ["O", 0.6294, 0.6293, 0.9867], ["Ge", 0.3981, 0.2747, 0.8316], ["O", 0.1061, 0.4226, 0.5497], ["O", 0.9887, 0.9052, 0.4505], ["O", 0.5309, 0.628, 0.885], ["N", 0.5201, 0.5343, 0.7947], ["Ge", 0.9851, 0.9127, 0.686], ["O", 0.6385, 0.9658, 0.6968], ["Ge", 0.5289, 0.7714, 0.9098], ["Ge", 0.8807, 0.571, 0.592], ["O", 0.6294, 0.077, 0.8652], ["Ge", 0.785, 0.2542, 0.7227], ["O", 0.4455, 0.2687, 0.9578], ["O", 0.8642, 0.9403, 0.5508], ["O", 0.8164, 0.9159, 0.9861], ["O", 0.1022, 0.5587, 0.6978], ["Ge", 0.2409, 0.9749, 0.7018], ["N", 0.8317, 0.2714, 0.8948], ["N", 0.2687, 0.6675, 0.5439], ["N", 0.8729, 0.9666, 0.8933], ["O", 0.4459, 0.3957, 0.7247], ["N", 0.7625, 0.8188, 0.4783], ["O", 0.1299, 0.858, 0.7049], ["O", 0.2728, 0.9142, 0.5188], ["O", 0.7565, 0.4541, 0.8311], ["Ge", 0.4306, 0.0714, 0.7587], ["Ge", 0.1633, 0.3636, 0.7848], ["Ge", 0.9126, 0.1336, 0.9045], ["O", 0.1036, 0.6126, 0.984], ["O", 0.7066, 0.2335, 0.4696], ["O", 0.8631, 0.3786, 0.4322], ["O", 0.3093, 0.9604, 0.7516], ["N", 0.9568, 0.5351, 0.8889], ["N", 0.7648, 0.9509, 0.6211], ["O", 0.0521, 0.1102, 0.8773], ["N", 0.579, 0.2732, 0.8164], ["O", 0.493, 0.4563, 0.4679], ["Ge", 0.2319, 0.5162, 0.5667], ["O", 0.4382, 0.1173, 0.7058], ["Ge", 0.0371, 0.6858, 0.9042], ["O", 0.3627, 0.188, 0.7857], ["Ge", 0.6144, 0.865, 0.501], ["O", 0.8639, 0.3307, 0.5276], ["Ge", 0.9074, 0.9027, 0.4982], ["O", 0.4255, 0.4172, 0.8621], ["O", 0.6945, 0.3937, 0.7419], ["Ge", 0.6536, 0.8681, 0.7785], ["O", 0.9896, 0.5431, 0.4676], ["O", 0.2047, 0.7259, 0.4616], ["O", 0.6104, 0.74, 0.6505], ["O", 0.5088, 0.7438, 0.5108], ["Ge", 0.6387, 0.4174, 0.7973], ["O", 0.0698, 0.3333, 0.4828], ["N", 0.7313, 0.5141, 0.5974], ["O", 0.0329, 0.8147, 0.5237], ["N", 0.6576, 0.2432, 0.6839], ["O", 0.848, 0.5725, 0.7291], ["Ge", 0.6666, 0.1308, 0.8092], ["O", 0.2274, 0.3193, 0.8314]]}, "definitions": "The barrier for holes is the channel's valence edge less the insulator's, and that for electrons is the insulator's conduction edge less the channel's. By our own rule, the glass's valence edge passes over one filled level for every 20 anions, which in oxides usually puts it 0.2 to 0.7 eV under the highest, and with nitrogen can put it further. Its conduction edge passes over up to as many empty levels that are spread over fewer than ten atoms.", "notes_on_the_results": {"why_null": "Most of this design's stacks have no gap, so charge can cross their interfaces and pin the line-up. The mean barriers are left null, as are those of each stack with no gap."}, "run_times": ["r²SCAN and HSE06 on the channel's crystal in our DFT code (8 atoms): 120 s on 16 vCPUs (Intel Xeon).", "melt, quench and vibrations of the glass with PET-MAD, 6 runs (111 atoms): 2,369 to 2,764 s each on 4 vCPUs (AMD EPYC).", "r²SCAN relaxation of the glass in our DFT code, 6 runs (111 atoms): 261 to 869 s each on 16 vCPUs (AMD EPYC, Intel Xeon).", "levels of the glass in our DFT code, once with HSE06 and twice with dielectric-dependent PBE0, 6 runs (111 atoms): 520 to 758 s each on 16 vCPUs (AMD EPYC, Intel Xeon).", "melt and quench of the insulator on the channel with PET-MAD, 10 runs (233 atoms): 593 to 1,568 s each on 16 vCPUs (AMD EPYC, Intel Xeon).", "r²SCAN relaxation of the stack in our DFT code, 10 runs (233 atoms): 239 to 787 s each on 16 vCPUs (AMD EPYC, Intel Xeon)."]}